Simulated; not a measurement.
{"formula": "C14H14F2N2NiO10S2", "space_group": "P-1", "property": "Bader charges", "method": {"name": "r²SCAN+rVV10, with Bader's analysis of the density", "program": "our DFT code", "known_error": "In our tests on over 100 crystals, our DFT code's and VASP's mean charges of an element differed by 0.01 e in the median, and by about 0.3 e at most, in perchlorates, where our DFT code's match a calculation with all the electrons."}, "notes": ["Sites are numbered by element in the order of the structure's list, and are given only where an element's atoms differ by 0.05 e or more.", "A Bader charge is not an oxidation state: in a salt it's usually smaller, and in an alloy it also counts how the atoms share the space.", "Our own script averages the atoms' charges, and gives any maximum of the density on a bond between two like atoms of a non-metal or metalloid to those atoms.", "The remaining notes are on the crystal's structure and ground state.", "Without a U, the gap in r²SCAN+rVV10 of a compound with moments on an open d shell can be several times too narrow.", "r²SCAN+rVV10 can choose the wrong magnetic order, or give one to a crystal that really has none."], "caution": "The crystal's structure or ground state is in some doubt; see the notes after the results.", "structure": {"cell": {"a": 6.914, "b": 7.791, "c": 9.463, "alpha": 100.35, "beta": 106.07, "gamma": 111.8}, "sites": [["N", "2i", 0.2582, 0.1403, 0.2137], ["H", "2i", 0.0181, 0.6056, 0.1828], ["H", "2i", 0.0556, 0.7133, 0.4612], ["H", "2i", 0.0783, 0.7621, 0.841], ["H", "2i", 0.2479, 0.818, 0.0095], ["H", "2i", 0.2653, 0.0945, 0.8465], ["H", "2i", 0.3339, 0.2795, 0.9785], ["H", "2i", 0.3077, 0.3322, 0.6691], ["Ni", "1a", 0, 0, 0], ["C", "2i", 0.1716, 0.6429, 0.2781], ["C", "2i", 0.1926, 0.7039, 0.4317], ["C", "2i", 0.2242, 0.1992, 0.3452], ["C", "2i", 0.3516, 0.6298, 0.2474], ["C", "2i", 0.3967, 0.7522, 0.5462], ["C", "2i", 0.4241, 0.2584, 0.4874], ["C", "2i", 0.4435, 0.3212, 0.6391], ["O", "2i", 0.0486, 0.2045, 0.3468], ["O", "2i", 0.0927, 0.7839, 0.9493], ["O", "2i", 0.2042, 0.1684, 0.8988], ["O", "2i", 0.3658, 0.668, 0.8021], ["O", "2i", 0.4788, 0.0074, 0.8131], ["S", "2i", 0.4833, 0.8248, 0.7498], ["F", "2i", 0.3288, 0.5698, 0.0985]], "relaxed_in": "r²SCAN+rVV10", "starting_structure": "a measured one from the Crystallography Open Database"}, "values": {"mean_charges_e": {"N": -1.5, "H": 0.42, "Ni": 1.34, "C": 0.27, "O": -1.28, "S": 3.14, "F": -0.69}, "charges_of_unlike_sites_e": {"H1": 0.14, "H2": 0.14, "H3": 0.63, "H4": 0.63, "H5": 0.63, "H6": 0.61, "H7": 0.13, "C1": 0.04, "C2": 0.03, "C3": 1.5, "C4": 0.5, "C5": -0.22, "C6": -0.01, "C7": 0.04, "O1": -1.24, "O2": -1.21, "O3": -1.19, "O4": -1.37, "O5": -1.39}, "mean_basin_volumes_Å3": {"N": 13.0, "H": 3.6, "Ni": 8.9, "C": 9.7, "O": 16.4, "S": 5.7, "F": 14.5}}, "ground_state": {"method": "r²SCAN+rVV10", "program": "our DFT code", "energy_above_hull_meV_per_atom": 237, "magnetic_order": "ferromagnetic", "kind_of_order_is_decided_in_this_method": false}, "notes_on_the_results": {"notes": ["The remaining notes are on the crystal's structure and ground state.", "Its volume ends 5% smaller than in the measured structure from which it began. The calculation leaves out thermal and zero-point expansion.", "The magnetic order is undecided, since the lowest states are too close to rank with confidence."]}, "run_times": {"this_property": ["Our DFT code, r²SCAN+rVV10 single point with Bader charges (45 atoms, 96 k-points, spin-polarised): 2.0 min on 16 vCPUs (Intel Xeon)."]}}